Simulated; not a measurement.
{"formula": "Eu2Pt4AlSi3", "space_group": "P-4m2", "property": "plasma frequency and Fermi velocity", "method": {"name": "r²SCAN", "program": "The DFT code and BoltzTraP2 26.3.1", "known_error": "In our tests on 28 metals, its plasma frequencies missed the measured ones by 13% in the median and were mostly too high, most of all in the magnets Fe and FeSn, at 1.7 and 2.6 times the measured."}, "notes": ["BoltzTraP2 interpolated the bands from 720 irreducible k-points. The sums over the Fermi surface are at 300 K, without spin–orbit coupling, averaged over magnetic domains. The plasma frequency is Drude's, unscreened. All electrons are taken to have one mean free path λ, which isn't calculated. Correlations that make electrons heavier are left out.", "These are the figures of the magnetic order that is given, and can change much with that order.", "The remaining notes are on the crystal's structure and ground state.", "r²SCAN puts Eu's filled 4f levels too high, which narrows the gap of a compound of divalent Eu or closes it, and its volume can be 5% too small. It also binds trivalent Eu too weakly, by about 0.6 eV for each Eu atom beyond its usual error, in our test against measurement.", "r²SCAN can choose the wrong magnetic order in a metal."], "caution": "The crystal's structure or ground state is in some doubt; see the notes after the results.", "structure": {"cell": {"a": 4.228, "c": 10.086}, "sites": [["Eu", "2g", 0, 0.5, 0.2506], ["Pt", "1a", 0, 0, 0], ["Pt", "1b", 0.5, 0.5, 0], ["Pt", "2g", 0, 0.5, 0.632], ["Al", "1c", 0.5, 0.5, 0.5], ["Si", "1d", 0, 0, 0.5], ["Si", "2g", 0, 0.5, 0.871]], "relaxed_in": "r²SCAN", "starting_structure": "a guess, made by putting other elements into another crystal's structure, and relaxing or resizing it with learned potentials"}, "values": {"plasma_frequency_eV": 3.28, "rms_fermi_velocity_1e5_m_per_s": 3.13, "resistivity_times_mean_free_path_1e-16_ohm_m2": 15.9, "lowest_plasma_frequency_eV": 2.16, "highest_plasma_frequency_eV": 3.72, "resistivity_times_mean_free_path_along_best_axis_1e-16_ohm_m2": 12.7, "resistivity_times_mean_free_path_along_worst_axis_1e-16_ohm_m2": 32.7}, "ground_state": {"method": "r²SCAN", "program": "dft", "energy_above_hull_meV_per_atom": 5, "magnetic_order": "antiferromagnetic"}, "notes_on_the_results": {"notes": ["The plasma frequency is 3.72 eV in the ab plane and 2.16 along c, with a root mean square of 3.28. On their own k-mesh, these sums have 0.76 states per eV and atom at the Fermi level.", "The resistivity times λ is 12.7 × 10⁻¹⁶ Ω m² in the ab plane and 32.7 along c, with a harmonic mean of 15.9.", "The remaining notes are on the crystal's structure and ground state.", "Spin–orbit coupling takes the ground state's density of states at the Fermi level from 0.76 to 0.96 per eV per atom. So large a change may come from a sharp peak, and is then unreliable."]}, "run_times": {"this_property": ["r²SCAN single point with band energies, 9 runs (20 atoms, 288 k-points, spin-polarised): from 38 s (bands at 50 k-points) to 6.5 min (bands at 320 k-points) on 16 vCPUs, summing to 29 min.", "BoltzTraP2, band interpolation and Boltzmann transport, 4 runs (20 atoms, 44 bands): from 5 s (50 irreducible k-points) to 18 s (720 irreducible k-points) on 4 vCPUs (AMD EPYC), summing to 39 s.", "Together these used 7.7 vCPU-hours."]}}